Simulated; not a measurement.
{"title": "A matched pair for the selective deposition of Ru: Ru(EtCp)₂, with BuPO₃H₂ as the inhibitor, on Ru(0001) and on Ta₂O₅", "precursor": "Ru(EtCp)₂ [bis(ethylcyclopentadienyl)ruthenium]", "inhibitor": "BuPO₃H₂ [butylphosphonic acid]", "co-reactant": "H₂ [hydrogen]", "series": ["Selective deposition: Ru(EtCp)₂ [bis(ethylcyclopentadienyl)ruthenium], after each inhibitor, on two surfaces. The first is bare Ru(0001), and the second is amorphous Ta₂O₅ with 4.7 OH per nm²", "Selective deposition: Ru(EtCp)₂ [bis(ethylcyclopentadienyl)ruthenium], after BuPO₃H₂ [butylphosphonic acid], on two surfaces. The first is bare Ru(0001), and the second is each member in turn"], "method": "Plane-wave PAW DFT, on periodic slabs. Learned potentials quenched any glass and proposed the poses and paths, and r²SCAN+rVV10 refined the lowest, so it gives the structures, bond lengths and charges. The other functionals' energies are single points on those structures, with hybrids only where the slab has a gap. A lower pose or path may exist, and only a few sorts of first reaction were searched. On a layer those were up to three sorts at what is left of the surface, and one attack on the inhibitor.", "known_errors": "Such calculations failed our test of whether they predict a measured selectivity. A kinetic rule, which we fixed beforehand, turned their energies into a call of growth on one surface, on the other, or with no selectivity. It was right for 22 of 50 published cases (44%), where always saying “no selectivity” is right for 25. Of the 25 selective cases it got 6 and had 3 backwards, and it called 9 of the other 25 selective. Where all the functionals agreed it was right for 19 of 38. On 24 further cases it got 11, as does that same guess. This tests the slabs, the energies and that rule together, and says nothing of any one energy's accuracy. The simpler comparisons of rates that are given here weren't tested themselves, and neither they nor the methods' agreement should be read as a forecast of whether or where a film grows. Each surface is one small, ideal patch, which is taken to stay as it is. A rate is that of the most reactive site that was found, however scarce, so a face with few such sites can seem as reactive as one with many. Steps, grain boundaries, dirt, later reactions, the precursor's decomposition in the gas and the growth of nuclei are left out, so a ratio of first steps' rates isn't a film's selectivity. This method's transition states missed our check against measurements: r²SCAN+rVV10 put 18 of 19, mostly of small molecules on silicon and metals, lower against the gas than experiments do, and was off by 0.38 eV on average (76% of their mean size, or 3.7 decades in a rate at 250 °C), and rev-vdW-DF2 by 0.30 eV (59%). A second check judged r²SCAN+rVV10's mean errors by pass marks that we fixed beforehand. Its measurements are mostly of small molecules, and its desorptions mostly of weakly bound ones, near 200 K. The 55 free-energy barriers to desorption from metals were 22% off, mostly too high, which passes, but is no better than guessing one value for all (rev-vdW-DF2 was 30% off, mostly too low, and misses). Without Au and Ag r²SCAN+rVV10's error is 32%, which would miss. The 31 on bare oxides and graphite were 18% off, which passes (rev-vdW-DF2 was 29% off, and misses). The 20 prefactors of desorption were 1.5 decades off, mostly too high, which only just passes, but is no better than guessing one value for all. The 16 free-energy barriers to a first reaction on metals were 26% off, mostly too low, which misses (rev-vdW-DF2 was 26% off, mostly too low, and misses). The 14 free-energy barriers to a layer's decomposition on metals were 51% off, mostly too high, which misses, and is no better than guessing one value for all (rev-vdW-DF2 was 50% off, and misses). The worst was four times too high, in a perfect layer that left its fragments no free site, and 3 more layers gave no value. The 10 chances that a precursor reacts at a collision were 4.2 decades off, too high in 8, which misses, and is no better than guessing one value for all (rev-vdW-DF2 was 4.0 decades off, too high in 8, and misses). About half of those references are our estimates from the dose that saturates a face, whereas the calculation is for its best site. The 12 chances that H₂ or CH₄ reacts at a collision with a metal were 1.6 decades off, too high in 12, which passes (rev-vdW-DF2 was 1.0 decades off, too high in 10, and passes). The 43 full layers' densities were 27% off, which misses. On metals the outcome was right for 42 of 43 molecules that react on heating, and 18 of 27 that leave whole, which misses. Another 5 of its slowest cases hadn't ended. No rate was checked for a precursor of Mo, Ru or Hf, on a native oxide, or for any precursor on a layer. The Ta₂O₅ slab isn't in its lowest form. The values here count from the slab as it was prepared, unless they say otherwise.", "definitions": "Energies are electronic ones, in eV, with no zero-point term. A binding energy, a top and a reaction energy count from the surface and the molecule apart, and are negative where they lie lower. A reaction's top is its highest saddle, or what stands in for one, and its products may lie higher still. Its barrier is that top above the whole molecule's bound state, as it's given. No barrier was searched between that state and the gas or a path's start, so the desorption barrier is taken as the binding's size. A reaction's values are those of the site where its path was followed, and its product may lie lower at another. A table of the fastest reaction's rates takes each method's own fastest at each temperature. But on a layer each reaction's way in from the gas was followed too, and gives the top where it's the harder step. A layer's loss counts from the intact layer, with any co-reactant apart. It's that of one of the better-held molecules, so a weaker one may go sooner, and the last ones later. A method that has no value for it is given r²SCAN+rVV10's in the fates. Those and the uptakes are a freshly dosed layer's, before any co-reactant. A star marks what is bound to the surface, and ·H a molecule or ligand that has taken up a hydrogen.", "rates": {"about": "Rates are by transition-state theory, from each named method's energies on r²SCAN+rVV10's structures, with a value for each temperature. The spread is the range of the methods' logarithms. rev-vdW-DF2 and optB88-vdW are close kin, so their agreement shows little. Gases are ideal, with their translation, rigid rotation, symmetry number and spin. Calculated vibrations are r²SCAN+rVV10's harmonic ones, of the whole molecule and of the surface's light atoms that it engages. A small imaginary one counts as real, and any under 50 cm⁻¹ is raised to that. Estimated vibrations come from a rule of ours, which turns a gas's rigid motions into soft vibrations and is fitted to calculated ones, so their prefactors are only typical ones. On 919 calculated states, most of them outside that fit, it misses the free energy's thermal part by 12% on average (about 13-fold in a rate at 280 °C), and by far more with bulky ligands, so it's shifted to match a like calculated state where there is one. For a bulky precursor that is bonded or reacting on an insulator's layer, that shift instead comes from fits of ours to how tightly its structure is held, made on about 4,000 calculated states. With each face left out in turn, they miss those states' thermal part by 5% on average (about threefold in a rate at 250 °C). They're less sure in the most crowded states, and at a top that is no saddle. On a conductor's layer the same fits are used, and are less sure, since they were made on insulators. They're corrected there by half of their mean miss on the clean face, for that precursor or else for others. Every site is taken to cover 0.2 nm², to match the calculated one, to ignore its neighbours and to trap each molecule that strikes it while it's empty. Desorption follows from that by detailed balance. “At once” marks a constant over kT/h, about 10¹³ s⁻¹, where this theory fails and no spread is given. A reaction's rate is how fast an unreacted site is converted for good, if that were its only reaction. A product can fall back until its by-product leaves, or until a further step uses it up, which is assumed to take a second. Only the time that a site spends unreacted is counted, so a rate can exceed that step's. A reaction with no barrier, whose product lies below the bound molecule, is taken straight from the gas, with no wait as that molecule, so its rate is an upper limit. A layer's group that leaves as a molecule counts as lost only once it's in the gas. An H atom that splits off an arriving molecule on a metal is assumed not to return. The rate includes the wait for a molecule, so it can't exceed the collisions, and methods that all reach that limit may still differ on the barrier. Tunnelling, other conformers and a weakly bound molecule's free gliding are left out, so the spread isn't the whole error. These are single steps on an ideal face, and not rates of growth.", "celsius": [150, 250, 350], "pressures_Pa": {"precursor": 10, "inhibitor": 100, "co-reactant": 100}}, "surfaces": {"Ru(0001)": {"is": "bare Ru(0001)", "work_function_eV": {"r²SCAN+rVV10": 5.15}}, "Ta₂O₅": {"is": "amorphous Ta₂O₅ with 4.7 OH per nm²", "note": "This is one patch of 1.3 nm² of one glass, whose sites differ from each other and from other patches'.", "slab's_band_edges_from_the_vacuum_eV": {"r²SCAN+rVV10": {"highest_filled": -6.63, "lowest_empty": -2.87}, "HSE06-D3(BJ)": {"highest_filled": -7.41, "lowest_empty": -2.54}}}}, "precursor_on_the_clean_surfaces": {"Ru(0001)": {"doubts": ["Some of these results are doubtful; see the notes after them."], "whole_molecule": {"shortest_distances_Å": {"its Ru to the face's Ru": 2.56, "its C to the face's Ru": 2.14}, "its_most_stretched_bond": "Ru–C, by 114%", "bader_charge_of_the_bound_molecule_e": -0.38, "binding_energy_eV": {"r²SCAN+rVV10": -3.15, "rev-vdW-DF2": -2.7, "optB88-vdW": -2.62, "spread": "0.53 eV (17%)"}, "vibrations": "calculated", "desorption": {"log10_prefactor_per_second_at_250_C": 18.1, "log10_rate_constant_per_second": {"r²SCAN+rVV10": [-20.3, -13.0, -8.0], "rev-vdW-DF2": [-15.0, -8.6, -4.3], "optB88-vdW": [-14.0, -7.9, -3.7], "spread": [6.3, 5.1, 4.3]}}}, "fastest_reaction_by_r²SCAN+rVV10_at_250_C": {"equation": "Ru(EtCp)₂ → C₁₄H₁₇Ru* + H*, by C–H scission", "doubts": ["Its top is the highest structure on the lowest way through all that DFT's search calculated, and may be no true saddle.", "Some of these results are doubtful; see the notes after them."], "sort": "scission of one of its C–H bonds", "lengths_at_its_top_Å": {"C–H, parting": 1.44}, "bader_charge_of_the_gas's_atoms_at_its_end_e": -0.59, "reaction_energy_eV": {"r²SCAN+rVV10": -3.94, "rev-vdW-DF2": -3.44, "optB88-vdW": -3.31, "spread": "0.63 eV (16%)"}, "vibrations": "calculated", "log10_prefactor_per_second_at_250_C": 13.0, "notes_on_the_results": {"doubts": ["An approximate top stands in for its transition state, so its rate is rough.", "On its path the molecule comes near its periodic image, so the values include that contact."]}}, "other_reactions": [{"equation": "Ru(EtCp)₂ → Ru(EtCp)* + EtCp*", "no_result": "DFT followed it, but its top, its product or its rate was unsound, so its values are left out. As calculated it wasn't clearly faster than those that are given, though it might be."}], "notes_on_the_results": {"doubts": ["The bound molecule comes within 2.3 Å of its periodic image, so its energy includes that contact.", "The bound molecule has a bond far longer than in the gas (Ru–C, by 114%), so it's only loosely called whole. Its binding, and the barriers that count from it, are those of a molecule that has already opened or partly come apart."]}}}, "inhibitor_on_the_clean_surfaces": {"Ru(0001)": {"whole_molecule": {"shortest_distances_Å": {"its O to the face's Ru": 2.14}, "bader_charge_of_the_bound_molecule_e": -0.06, "binding_energy_eV": {"r²SCAN+rVV10": -1.78, "rev-vdW-DF2": -1.46, "optB88-vdW": -1.57, "spread": "0.32 eV (18%)"}, "vibrations": "calculated", "desorption": {"log10_prefactor_per_second_at_250_C": 18.9, "log10_rate_constant_per_second": {"r²SCAN+rVV10": [-2.1, 2.0, 4.7], "rev-vdW-DF2": [1.8, 5.1, 7.3], "optB88-vdW": [0.4, 4.0, 6.4], "spread": [3.9, 3.1, 2.6]}}}, "fastest_reaction_by_r²SCAN+rVV10_at_250_C": {"equation": "BuPO₃H₂ → O₂P(OH)Bu* + H*, by O–H scission", "sort": "scission of its O–H bond", "lengths_at_its_top_Å": {"O–H, parting": 1.25}, "bader_charge_of_the_gas's_atoms_at_its_end_e": -0.94, "vibrations": "calculated", "log10_prefactor_per_second_at_250_C": 12.6}, "other_reactions": [{"equation": "BuPO₃H₂ → C₄H₁₀O₃P* + H*, by C–H scission", "doubts": ["Some of these results are doubtful; see the notes after them."], "notes_on_the_results": {"doubts": ["On its path the molecule comes near its periodic image, so the values include that contact.", "Its reaction energy is that of a lower form of the product, to which no way was calculated."]}}]}, "Ta₂O₅": {"whole_molecule": {"shortest_distances_Å": {"its O to the face's Ta": 2.13, "its H to the face's O": 1.54}, "its_most_stretched_bond": "O–H, by 6%", "bader_charge_of_the_bound_molecule_e": 0.04, "binding_energy_eV": {"r²SCAN+rVV10": -2.28, "rev-vdW-DF2": -2.03, "optB88-vdW": -2.25, "HSE06-D3(BJ)": -2.28, "ωB97M-V": -2.26, "spread": "0.25 eV (11%)"}, "vibrations": "calculated", "desorption": {"log10_prefactor_per_second_at_250_C": 21.0, "log10_rate_constant_per_second": {"r²SCAN+rVV10": [-5.4, -0.3, 3.1], "rev-vdW-DF2": [-2.4, 2.1, 5.1], "optB88-vdW": [-5.0, 0.0, 3.3], "HSE06-D3(BJ)": [-5.3, -0.3, 3.1], "ωB97M-V": [-5.1, -0.1, 3.3], "spread": [3.0, 2.4, 2.0]}}}, "fastest_reaction_by_r²SCAN+rVV10_at_250_C": {"equation": "BuPO₃H₂ → PC₄H₁₀O₃* + H*", "doubts": ["Some of these results are doubtful; see the notes after them."], "sort": "a reaction in which its O–H bond parts", "bader_charge_of_the_gas's_atoms_at_its_end_e": -0.02, "vibrations": "calculated", "notes_on_the_results": {"doubts": ["No barrier was found on the path to its product, so its rate is an upper limit.", "Its path starts from a shallow minimum 0.23 eV above the bound molecule in r²SCAN+rVV10, so a molecule that has settled needs at least that much.", "Its reaction energy is that of a lower form of the product, to which no way was calculated."]}}, "other_reactions": [{"equation": "BuPO₃H₂ → O₂P(OH)Bu* + H*, by O–H scission", "notes_on_the_results": {"doubts": ["At 250 °C its product mostly falls back."]}}, {"equation": "OH* + BuPO₃H₂ → O₂P(OH)Bu* + H₂O", "doubts": ["Some of these results are doubtful; see the notes after them."], "notes_on_the_results": {"doubts": ["Another proposed path, which might be lower, came to nothing in DFT.", "One of its bonds parts where no saddle was located, so its saddle is that of another stage."]}}]}}, "inhibitor_layers": {"Ru(0001)": {"form": "a layer of PC₄H₁₀O₃ from BuPO₃H₂, held by O–Ru bonds (BuPO₃H₂ → PC₄H₁₀O₃* + ½ H₂)", "molecules_in_the_cell": 9, "molecules_per_nm2": 5.7, "height_Å": 8.9, "bonds_to_the_face": {"O–Ru": {"for_each_molecule": 2.3, "mean_Å": 2.16}}, "share_of_the_face_hidden_from_above": 1.0, "widest_opening_from_above_Å": 0.0, "widest_opening_with_one_missing_Å": 2.2, "energy_of_adding_the_first_eV": {"r²SCAN+rVV10": -2.27, "rev-vdW-DF2": -1.89, "optB88-vdW": -2.03, "spread": "0.38 eV (17%)"}, "loss_by_heat": {"equation": "2 PC₄H₁₀O₃* → P₂C₈H₁₈O₅* + H₂O*", "doubts": ["An acid's layer on a metal may also decompose by C–H scission, which wasn't searched, and so may go far sooner than this.", "Some of these results are doubtful; see the notes after them."], "vibrations": "calculated and estimated", "notes_on_the_results": {"doubts": ["By r²SCAN+rVV10 at 250 °C its product mostly falls back, so its rate of crossing is an upper limit on its decomposing by this path.", "Bonds other than its own changed too, and the energies include that.", "In 2 PC₄H₁₀O₃* → P₂C₈H₁₈O₅* + H₂O* nothing was followed to the gas. Its products lie where the path ended, which may be far above their lowest places. So the molecule may decompose nearly as fast as it crosses that top."]}}}, "Ta₂O₅": {"form": "a layer of PC₄H₁₀O₃ from BuPO₃H₂, held by O–Ta bonds, in place of some of the face's OH (BuPO₃H₂ + OH* → PC₄H₁₀O₃* + H₂O)", "doubts": ["Some of these results are doubtful; see the notes after them."], "molecules_in_the_cell": 6, "molecules_per_nm2": 4.7, "height_Å": 6.4, "bonds_to_the_face": {"O–Ta": {"for_each_molecule": 1.7, "mean_Å": 2.09}}, "hydrogen_bonds": {"its O–H to the face's O": {"for_each_molecule": 0.2, "mean_Å": 2.28}}, "share_of_the_face_hidden_from_above": 0.98, "widest_opening_from_above_Å": 0.8, "widest_opening_with_one_missing_Å": 1.3, "energy_of_adding_the_first_eV": {"r²SCAN+rVV10": -1.52, "rev-vdW-DF2": -1.37, "optB88-vdW": -1.64, "HSE06-D3(BJ)": -1.72, "ωB97M-V": -1.68, "spread": "0.35 eV (23%)"}, "loss_by_H₂": {"equation": "C₄H₁₀O₃P* + H₂ → BuPO₃H₂ + H*", "doubts": ["Some of these results are doubtful; see the notes after them."], "note": "In r²SCAN+rVV10 its top is crossed far faster than this, and the rate is set by the escape of what leaves.", "reaction_energy_with_the_by_product_adsorbed_eV": {"r²SCAN+rVV10": 0.67, "rev-vdW-DF2": 0.62, "optB88-vdW": 0.66, "HSE06-D3(BJ)": 0.57, "ωB97M-V": 0.75, "spread": "0.18 eV (27%)"}, "reaction_energy_with_the_by_product_in_the_gas_eV": {"r²SCAN+rVV10": 2.73, "rev-vdW-DF2": 2.42, "optB88-vdW": 2.78, "HSE06-D3(BJ)": 2.51, "ωB97M-V": 2.77, "spread": "0.36 eV (13%)"}, "vibrations": "calculated", "log10_rate_per_molecule_per_second": {"r²SCAN+rVV10": [-21.4, -15.0, -10.7], "rev-vdW-DF2": [-17.6, -12.0, -8.1], "optB88-vdW": [-22.0, -15.5, -11.1], "HSE06-D3(BJ)": [-18.8, -12.9, -8.9], "ωB97M-V": [-21.8, -15.3, -11.0], "spread": [4.4, 3.5, 3.0]}, "notes_on_the_results": {"doubts": ["The layer is crowded, in that its weakest molecule gains 0.7 eV less than a lone one in r²SCAN+rVV10. Any one molecule's loss can relieve that, so a fast loss may only thin the layer."]}}, "notes_on_the_results": {"doubts": ["Its first molecule's energy is -1.52 eV in r²SCAN+rVV10, where the separate calculation of its reactions on the clean face gave -0.89, at another site or in another pose or cell."]}}}, "precursor_on_a_full_layer": {"Ru(0001)": {"cell": "1.57 nm², with 262 atoms in the slab and its layer, 2×2 k-points and a cutoff of 540 eV", "not_searched": ["The clean face's reaction Ru(EtCp)₂ → Ru(EtCp)* + EtCp* wasn't searched here."], "whole_molecule": {"shortest_distances_Å": {"its H to an inhibitor's H": 2.27}, "height_of_its_Ru_above_the_undisturbed_layer's_highest_heavy_atom_Å": 2.6, "bader_charge_of_the_bound_molecule_e": 0.01, "binding_energy_eV": {"r²SCAN+rVV10": -0.67, "rev-vdW-DF2": -0.6, "optB88-vdW": -0.89, "spread": "0.29 eV (43%)"}, "vibrations": "estimated", "desorption": {"log10_prefactor_per_second_at_250_C": 18.2, "log10_rate_constant_per_second": {"r²SCAN+rVV10": [10.3, 11.8, 12.8], "rev-vdW-DF2": [11.1, 12.5, "at once"], "optB88-vdW": [7.6, 9.7, 11.0], "spread": [3.5, 2.8, null]}}}, "notes_on_the_results": {"doubts": ["The search met a form of the layer that lies 0.36 eV below the one that it was given, and its energies count from that."]}}, "Ta₂O₅": {"not_searched": ["The layer leaves no site for exchange of its EtCp with the face's O–H.", "The clean face's reaction Ru(EtCp)₂ → Ru(EtCp)* + EtCp* wasn't searched here."], "whole_molecule": {"shortest_distances_Å": {"its H to an inhibitor's H": 2.15}, "height_of_its_Ru_above_the_undisturbed_layer's_highest_heavy_atom_Å": 1.8, "bader_charge_of_the_bound_molecule_e": 0.02, "binding_energy_eV": {"r²SCAN+rVV10": -0.73, "rev-vdW-DF2": -0.62, "optB88-vdW": -0.95, "HSE06-D3(BJ)": -0.69, "spread": "0.33 eV (45%)"}, "vibrations": "estimated", "desorption": {"log10_prefactor_per_second_at_250_C": 18.2, "log10_rate_constant_per_second": {"r²SCAN+rVV10": [10.9, 12.3, "at once"], "rev-vdW-DF2": [12.1, "at once", "at once"], "optB88-vdW": [8.3, 10.2, 11.5], "HSE06-D3(BJ)": [11.4, 12.7, "at once"], "spread": [3.8, null, null]}}}}}, "precursor_on_a_layer_with_one_molecule_missing": {"Ru(0001)": {"cell": "1.57 nm², with 244 atoms in the slab and its layer, 2×2 k-points and a cutoff of 540 eV", "not_searched": ["The clean face's reaction Ru(EtCp)₂ → Ru(EtCp)* + EtCp* wasn't searched here."], "whole_molecule": {"shortest_distances_Å": {"its H to an inhibitor's H": 2.12}, "height_of_its_Ru_above_the_undisturbed_layer's_highest_heavy_atom_Å": 2.4, "bader_charge_of_the_bound_molecule_e": 0.01, "binding_energy_eV": {"r²SCAN+rVV10": -0.71, "rev-vdW-DF2": -0.67, "optB88-vdW": -0.95, "spread": "0.28 eV (39%)"}, "vibrations": "estimated", "desorption": {"log10_prefactor_per_second_at_250_C": 18.2, "log10_rate_constant_per_second": {"r²SCAN+rVV10": [11.1, 12.5, "at once"], "rev-vdW-DF2": [11.5, 12.8, "at once"], "optB88-vdW": [8.2, 10.2, 11.4], "spread": [3.3, 2.6, null]}}}, "fastest_reaction_by_r²SCAN+rVV10_at_250_C": {"equation": "Ru(EtCp)₂ → C₁₄H₁₇Ru* + H*, by C–H scission", "doubts": ["Some of these results are doubtful; see the notes after them."], "sort": "scission of one of its C–H bonds", "lengths_at_its_top_Å": {"C–H, parting": 1.73}, "reaction_energy_eV": {"r²SCAN+rVV10": 1.35, "rev-vdW-DF2": 1.61, "optB88-vdW": 1.23, "spread": "0.38 eV (28%)"}, "vibrations": "estimated", "log10_prefactor_per_second_at_250_C": 11.3, "notes_on_the_results": {"doubts": ["By r²SCAN+rVV10 at 250 °C its H could return within a second, so its rate holds only if that H is carried off.", "The search met a form of the layer that lies 0.59 eV below the one that it was given, and its energies count from that."]}}, "notes_on_the_results": {"doubts": ["The search met a form of the layer that lies 0.59 eV below the one that it was given, and its energies count from that."]}}, "Ta₂O₅": {"not_searched": ["The clean face's reaction Ru(EtCp)₂ → Ru(EtCp)* + EtCp* wasn't searched here."], "whole_molecule": {"shortest_distances_Å": {"its H to an inhibitor's H": 2.0}, "height_of_its_Ru_above_the_undisturbed_layer's_highest_heavy_atom_Å": 1.0, "bader_charge_of_the_bound_molecule_e": 0.01, "binding_energy_eV": {"r²SCAN+rVV10": -0.75, "rev-vdW-DF2": -0.68, "optB88-vdW": -1.01, "HSE06-D3(BJ)": -0.78, "ωB97M-V": -0.88, "spread": "0.33 eV (44%)"}, "vibrations": "estimated", "desorption": {"log10_prefactor_per_second_at_250_C": 18.2, "log10_rate_constant_per_second": {"r²SCAN+rVV10": [10.7, 12.1, 13.1], "rev-vdW-DF2": [11.4, 12.7, "at once"], "optB88-vdW": [7.5, 9.6, 10.9], "HSE06-D3(BJ)": [10.2, 11.8, 12.8], "ωB97M-V": [9.1, 10.9, 12.0], "spread": [3.9, 3.1, null]}}}, "notes_on_the_results": {"doubts": ["The search met a form of the layer that lies 0.24 eV below the one that it was given, and its energies count from that."]}}}, "comparison": {"about": "These are calculated steps on ideal slabs, and no forecast of whether or where a film grows, even where the methods agree. A rule that we built on such steps called 22 of 50 published cases of selective deposition rightly (44%), where always saying “no selectivity” gets 25. What follows comes from the same states as the rates above. The precursor's uptake is how often an empty site gains it for at least a second. Where the bound molecule stays that long, every collision is assumed to count, less any that a calculated saddle before that state turns back. Otherwise it's the collisions times the chance of its likeliest reaction that leaves its central atom there. It has a range where a product can fall back or carry that atom off, or where the whole molecule, if it ignored its neighbours, would fill most sites but leaves within a second, as the further step that uses that state up takes a second or no time. Where r²SCAN+rVV10 has a by-product leave within that second, its calculated exit is the further step, and gives no range. By our own criterion the inhibitor stays where a lone molecule takes the layer's form within 100 s at 100 Pa, and then can't return to the gas within a second. A form that loses an H to a metal, or an acidic one to a bare metallic nitride's N or a metal's adsorbed O (whose hop to the metal is assumed), stays instead unless it's over 0.2 eV uphill in free energy, with that H adsorbed or gone as H₂ at 0.1 Pa, and always where we lack the H's energy. The layer is then taken to be complete, unless heat removes one of its molecules, or takes one over the top of a scission on a metal (other than a β hydrogen's), within a second, which may only thin it, and the precursor then has no rate. Nor has it where a form that wouldn't last crosses such a top, or loses one of two fragments other than H, sooner than it returns to the gas. Otherwise, where no form stays the surface is taken to be clean, though a few molecules may still break there, and where only another form does, whose layer wasn't calculated, the precursor has no rate. A layer is full by our own cut-off on what a further molecule gains, and a missing molecule's site is as it was before the inhibitor came. Further bonds, cross-links and reactions of a molecule's leftover ligands are left out, and only a few sorts of loss were searched. A form that has given off a by-product is assumed not to return, though on a hydroxylated oxide it might, by taking a neighbouring OH's proton.", "the_inhibitor's_fate": {"Ru(0001)": {"note": "These leave out a possible way of decomposing, which wasn't searched.", "rev-vdW-DF2": ["stays", "stays", "thins or decomposes"], "optB88-vdW": ["stays", "stays", "thins or decomposes"]}, "Ta₂O₅": {"note": "These leave out its decomposition, which has no calculated rate.", "r²SCAN+rVV10": ["stays", "stays", "stays"], "rev-vdW-DF2": ["stays", "stays", "stays"], "optB88-vdW": ["stays", "stays", "stays"], "HSE06-D3(BJ)": ["stays", "stays", "stays"], "ωB97M-V": ["stays", "stays", "stays"]}}, "log10_of_the_precursor's_uptake_on_Ru(0001)_over_that_on_Ta₂O₅": {"without the inhibitor": {"r²SCAN+rVV10": ["0.0 to 10.2", 8.6, 8.0], "rev-vdW-DF2": [11.0, 9.8, 9.2], "optB88-vdW": ["0.0 to 6.9", "0.0 to 5.8", 5.7], "spread": [11.0, 9.8, 3.5]}}, "at_250_C": {"the inhibitor": "By r²SCAN+rVV10, on Ru(0001) the inhibitor stays, and on Ta₂O₅ it stays. On Ru(0001) the layer may decompose far sooner than calculated, by a scission that wasn't searched. On Ru(0001) no rate is given for the layer's loss by H₂. On Ta₂O₅ no rate is given for the layer's loss by heat. The film's own surface is like Ru(0001), so in this model further doses of the inhibitor would fare on the film as they do there.", "without the inhibitor": "By r²SCAN+rVV10, on Ru(0001) the precursor binds by 3.2 eV and stays, and is assumed to be taken up at every collision, which is an upper limit, as any barrier on its way in is left out. On Ru(0001) its bound state already has a bond far longer than in the gas, and so is partly reacted. On Ta₂O₅ the precursor is taken up by reacting (O–H* + Ru(EtCp)₂ → O–Ru(EtCp)* + EtCpH), at about 10^-4 s⁻¹. Its calculated uptake is at least tenfold faster on Ru(0001) by r²SCAN+rVV10 and rev-vdW-DF2, but left undecided between the two by optB88-vdW."}}, "run_times": {"about": "Measured hours of all the calculations that this pair draws on, most of which other records share. A card is a GPU.", "programs": ["dft", "dft", "PET-MAD-S 1.6.0", "dft-python", "simple-dftd3 1.7"], "r²SCAN+rVV10": {"core_hours": 2895.21, "card_hours": 0.26}, "rev-vdW-DF2": {"core_hours": 321.67}, "optB88-vdW": {"core_hours": 315.48}, "HSE06-D3(BJ)": {"core_hours": 80.7, "card_hours": 0.15}, "ωB97M-V": {"core_hours": 520.08, "card_hours": 0.39}, "searches, and other runs": {"core_hours": 1263.42, "card_hours": 0.4}}}